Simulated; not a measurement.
{"formula": "LiNbO2", "space_group": "R3m", "property": "spin–orbit splittings at the band edges", "method": {"name": "r²SCAN with spin–orbit coupling", "program": "dft", "known_error": "In our tests on 11 semiconductors with no atom heavier than tellurium, r²SCAN's split-off energies were typically 5% under the measured ones (in Carrier and Wei, arXiv:cond-mat/0403409), while its gaps are usually too narrow, and its spin splittings have had only one test against measurement (Sakano et al., arXiv:1205.3005)."}, "notes": ["The bands, and so the gap, were made self-consistent with spin–orbit coupling, with no atom moved.", "Coordinates of k are in the reciprocal axes of the conventional cell.", "The remaining notes are on the crystal's structure and ground state.", "The gap in r²SCAN is typically 20 to 30% too narrow, by our tests."], "values": {"r²SCAN_gap_without_the_coupling_eV": 1.88, "r²SCAN_gap_with_the_coupling_eV": 1.82, "valence_top_at": "zone-boundary point k = (0, 0, 1.5)", "conduction_bottom_at": "zone-boundary point k = (0, 0, 1.5)", "valence_spin_splitting_meV": 0, "valence_spin_splitting_coefficient_α_eV_Å": "under 0.05", "conduction_spin_splitting_meV": 0, "conduction_spin_splitting_coefficient_α_eV_Å": "under 0.05"}, "structure": {"cell": {"a": 2.896, "c": 15.904}, "sites": [["Li", "3a", 0, 0, 0], ["Nb", "3a", 0, 0, 0.1717], ["O", "3a", 0, 0, 0.4216], ["O", "3a", 0, 0, 0.5889]], "relaxed_in": "r²SCAN", "starting_structure": "a calculated one from the Alexandria database"}, "ground_state": {"method": "r²SCAN", "program": "dft", "energy_above_hull_meV_per_atom": 26, "magnetic_order": "none"}, "notes_on_the_results": {"notes": ["Without the coupling, neither edge is a threefold level that lies clear of the other bands, so no split-off energy is given.", "Spins at the valence edge: the band's two branches lie within 1 meV of each other. Near the zone-boundary point k = (0, 0, 1.5) they have no splitting that is linear in k, or one with a coefficient under 0.05 eV Å.", "Spins at the conduction edge: the band's two branches lie within 1 meV of each other. Near the zone-boundary point k = (0, 0, 1.5) they have no splitting that is linear in k, or one with a coefficient under 0.05 eV Å. The fit gives about 0.005, which is too small to be resolved here.", "The remaining notes are on the crystal's structure and ground state.", "The crystal lies 26 meV per atom above another structure of this formula, a measured one (COD 1008671) in space group P6_3/mmc."]}, "run_times": {"this_property": ["r²SCAN+SOC single point with band energies (4 atoms, 256 k-points, with a search for the band edges over many further k-points): 10 s on 4 vCPUs (AMD EPYC)."]}}